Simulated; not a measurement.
{"formula": "YScRh2Ga4", "space_group": "Amm2", "property": "relaxed structure and formation energy", "method": {"name": "r²SCAN", "program": "dft", "known_error": "On alloys and other crystals with few anions or none in our tests, it missed measured formation enthalpies by 0.05 eV per atom and volumes by 1.5% on average. Its competing phases and elements may have used any of our builds. Put on one zero, their energies agreed within 0.13 meV per atom in nine of ten, but about one magnetic run in fifty ended in another state."}, "notes": ["A learned potential took the relaxation's first steps, and DFT finished it. No distortion of lower symmetry was looked for, except any that an order of spins or orbitals brings, so the crystal may be unstable against one.", "The hull is built from a list of measured and predicted phases of these elements, in the same method. Most of those were relaxed by a learned potential and then loosely by DFT, which in a few left the potential's cell as it was.", "In our tests the cohesive energies of 22 transition metals missed by 0.4 eV per atom on average, and a compound carries its elements' errors in proportion.", "The states at the Fermi level are averaged over about 0.1 eV.", "A label such as Rh1 counts that element's sites, in the structure's order.", "Our list of phases has no other structure of this formula, so none was compared."], "structure": {"cell": {"a": 6.597, "b": 4.271, "c": 9.811}, "sites": [["Y", "2a", 0, 0, 0], ["Sc", "2b", 0.5, 0, 0.1629], ["Rh", "2a", 0, 0, 0.2837], ["Rh", "2b", 0.5, 0, 0.8786], ["Ga", "4c", 0.2017, 0, 0.713], ["Ga", "4c", 0.3079, 0, 0.4451]], "relaxed_in": "r²SCAN", "before_relaxation": {"source": "a calculated one from the Open Quantum Materials Database", "space_group": "Amm2", "cell": {"a": 6.701, "b": 4.28, "c": 9.869}, "sites": [["Y", "2a", 0, 0, 0], ["Sc", "2b", 0.5, 0, 0.1591], ["Rh", "2a", 0, 0, 0.2841], ["Rh", "2b", 0.5, 0, 0.8757], ["Ga", "4c", 0.2022, 0, 0.7123], ["Ga", "4c", 0.307, 0, 0.4434]]}}, "values": {"formation_energy_eV_per_atom": -0.824, "energy_above_hull_meV_per_atom": 45, "cohesive_energy_eV_per_atom": 4.62, "band_gap_eV": 0.0, "states_at_fermi_level_per_eV_per_atom": 0.6, "unenhanced_sommerfeld_coefficient_mJ_per_K2_per_mol_of_atoms": 1.41, "density_g_per_cm3": 7.43, "volume_Å3_per_atom": 17.28, "magnetic_order": "none", "dimensions_of_bonding": 3, "is_polar": true, "nearest_neighbours_Å": {"Ga–Ga": 2.53, "Rh–Ga": 2.55, "Y–Rh": 2.78, "Sc–Rh": 2.79}, "neighbours": {"Y": "3 Rh (1 at 2.78 and 2 at 3.01 Å), 10 Ga (4 at 3.00, 2 at 3.11 and 4 at 3.27 Å) and 2 Sc at 3.67 Å [2 more Rh at 3.51 Å]", "Sc": "3 Rh (1 at 2.79 and 2 at 3.01 Å), 10 Ga (4 at 2.95, 2 at 3.05 and 4 at 3.28 Å) and 2 Y at 3.67 Å [2 more Rh at 3.51 Å]", "Rh1": "6 Ga (2 at 2.58 and 4 at 2.61 Å) and 3 Y (1 at 2.78 and 2 at 3.01 Å)", "Rh2": "6 Ga (2 at 2.55 and 4 at 2.57 Å) and 3 Sc (1 at 2.79 and 2 at 3.01 Å)", "Ga1": "3 Rh (1 at 2.55 and 2 at 2.61 Å), 2 Ga at 2.66 and 2.72 Å, 2 Sc at 2.95 Å and 3 Y (1 at 3.11 and 2 at 3.27 Å) [2 more Ga at 3.20 Å]", "Ga2": "2 Ga at 2.53 and 2.72 Å, 3 Rh (2 at 2.57 and 1 at 2.58 Å), 2 Y at 3.00 Å and 3 Sc (1 at 3.05 and 2 at 3.28 Å) [2 more Ga at 3.20 Å]"}, "lowest_mixture_of_other_formulas": [{"formula": "ScRh2Ga", "space_group": "Fm-3m", "share_of_atoms": 0.355, "formation_energy_eV_per_atom": -1.038, "structure_is_from": "the Materials Project"}, {"formula": "Y2Rh3Ga9", "space_group": "Cmcm", "share_of_atoms": 0.282, "formation_energy_eV_per_atom": -0.766, "structure_is_from": "the Materials Project"}, {"formula": "YGa2", "space_group": "P6/mmm", "share_of_atoms": 0.254, "formation_energy_eV_per_atom": -0.773, "structure_is_from": "the Materials Project"}, {"formula": "Sc3RhGa5", "space_group": "P-62m", "share_of_atoms": 0.109, "formation_energy_eV_per_atom": -0.812, "structure_is_by_analogy": true}], "energy_above_that_mixture_meV_per_atom": 45}, "notes_on_the_results": {"notes": ["The formation energy is relative to hcp Y (ferromagnetic in r²SCAN, unlike the real metal; the moments lower that metal by about 40 meV per Y atom), hcp Sc (ferromagnetic in r²SCAN, unlike the real metal; the moments lower that metal by about 40 meV per Sc atom), fcc Rh and α-Ga.", "No lower state came from starting with parallel or opposed spins."]}, "run_times": {"relaxation_and_ground_state": ["The learned potential PET-MAD, first guess at the structure, which DFT may not use (8 atoms): 12 s on 4 vCPUs (AMD EPYC).", "r²SCAN single point, 9 runs (8 atoms): from 9 s (300 k-points, light settings) to 38 s (600 k-points) on 4 vCPUs, summing to 3.2 min.", "r²SCAN single point, 4 runs (16 atoms, spin-polarised, light settings): from 17 s (120 k-points) to 22 s (160 k-points) on 16 vCPUs (AMD EPYC), summing to 79 s.", "r²SCAN relaxation, 2 runs (8 atoms, 6 steps): 11 s (300 k-points) and 18 s (600 k-points) on 16 vCPUs (AMD EPYC).", "r²SCAN single point with band energies (8 atoms, 320 k-points, bands at 261 k-points): 13 s on 16 vCPUs (AMD EPYC).", "Together these used 46 vCPU-minutes."]}}